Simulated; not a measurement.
{"formula": "La2Rh2Ir3B4", "space_group": "Fmmm", "property": "plasma frequency and Fermi velocity", "method": {"name": "r²SCAN", "program": "The DFT code and BoltzTraP2 26.3.1", "known_error": "In our tests on 28 metals, its plasma frequencies missed the measured ones by 13% in the median and were mostly too high, most of all in the magnets Fe and FeSn, at 1.7 and 2.6 times the measured."}, "notes": ["BoltzTraP2 interpolated the bands from 1555 irreducible k-points. The sums over the Fermi surface are at 300 K, without spin–orbit coupling. The plasma frequency is Drude's, unscreened. All electrons are taken to have one mean free path λ, which isn't calculated. Correlations that make electrons heavier are left out."], "structure": {"cell": {"a": 5.523, "b": 10.11, "c": 11.336}, "sites": [["La", "8i", 0, 0, 0.3583], ["Rh", "8e", 0.25, 0.25, 0], ["Ir", "4a", 0, 0, 0], ["Ir", "8f", 0.25, 0.25, 0.25], ["B", "16m", 0, 0.1602, 0.131]], "relaxed_in": "r²SCAN", "starting_structure": "a calculated one from the Open Quantum Materials Database"}, "values": {"plasma_frequency_eV": 2.8, "rms_fermi_velocity_1e5_m_per_s": 3.63, "resistivity_times_mean_free_path_1e-16_ohm_m2": 24.7, "lowest_plasma_frequency_eV": 1.78, "highest_plasma_frequency_eV": 3.9, "resistivity_times_mean_free_path_along_best_axis_1e-16_ohm_m2": 13.7, "resistivity_times_mean_free_path_along_worst_axis_1e-16_ohm_m2": 46.4}, "ground_state": {"method": "r²SCAN", "program": "dft", "energy_above_hull_meV_per_atom": 0, "magnetic_order": "none"}, "notes_on_the_results": {"notes": ["The plasma frequency is 3.90 eV along b, 2.25 along a and 1.78 along c, with a root mean square of 2.80. On their own k-mesh, these sums have 0.33 states per eV and atom at the Fermi level.", "The resistivity times λ is 13.7 × 10⁻¹⁶ Ω m² along b, 36.7 along a and 46.4 along c, with a harmonic mean of 24.7."]}, "run_times": {"this_property": ["r²SCAN single point with band energies, 8 runs (11 atoms, 7×7×7 k-mesh): from 8 s (bands at 99 k-points) to 26 s (bands at 778 k-points) on 16 vCPUs (AMD EPYC), summing to 2.4 min.", "BoltzTraP2, band interpolation and Boltzmann transport, 4 runs (11 atoms, 6 bands): from 4 s (99 irreducible k-points) to 16 s (1,555 irreducible k-points) on 4 vCPUs (AMD EPYC), summing to 32 s.", "Together these used 41 vCPU-minutes."]}}